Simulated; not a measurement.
{"formula": "Na2Mn2OSe2", "space_group": "I4/mmm", "property": "electric field gradients and quadrupole couplings", "method": {"name": "r²SCAN", "program": "dft", "known_error": "In our tests on 74 crystals, none a known magnet or with a U, 83 quadrupole couplings lay typically 10% from the measured ones, but small ones can be far off, and in four salts with nearly degenerate d orbitals Fe's Mössbauer splittings were mostly 1.6 to 3 times too large."}, "notes": ["The gradients are for atoms at rest. Vzz is the tensor's principal value of largest size. A coupling is the size of eQVzz/h, for the isotope's tabulated quadrupole moment Q (Stone, IAEA, INDC(NDS)-0833, 2021).", "The gradients are those of the magnetic state, whose order, uneven filling of the orbitals or slight distortion can give a site a gradient or an asymmetry that the structure's symmetry forbids. Where it makes a site's atoms differ, the largest is given. An NQR line leaves out the hyperfine field of that order, which would split it.", "The remaining notes are on the crystal's structure and ground state.", "r²SCAN can choose the wrong magnetic order, or give one to a crystal that really has none."], "caution": "The crystal's structure or ground state is in some doubt; see the notes after the results.", "values": {"sites": {"Na": {"Vzz_1e21_V_per_m2": -0.31, "asymmetry": 0.0, "Vzz_axis": "along c (towards a neighbouring O)", "isotope": "23Na", "quadrupole_coupling_size_MHz": 0.782, "highest_NQR_line_MHz": 0.391}, "Mn": {"Vzz_1e21_V_per_m2": -7.14, "asymmetry": 0.06, "isotope": "55Mn", "quadrupole_coupling_size_MHz": 56.9, "highest_NQR_line_MHz": 17.1}, "O": {"Vzz_1e21_V_per_m2": -5.09, "asymmetry": 0.0, "isotope": "17O", "quadrupole_coupling_size_MHz": 3.15, "highest_NQR_line_MHz": 0.945}, "Se": {"Vzz_1e21_V_per_m2": 3.8, "asymmetry": 0.0}}}, "structure": {"cell": {"a": 4.169, "c": 14.813}, "sites": [["Na", "4e", 0, 0, 0.1718], ["Mn", "4c", 0, 0.5, 0], ["O", "2a", 0, 0, 0], ["Se", "4e", 0, 0, 0.3723]], "relaxed_in": "r²SCAN", "starting_structure": "a calculated one from the Alexandria database"}, "ground_state": {"method": "r²SCAN", "program": "dft", "energy_above_hull_meV_per_atom": 9, "magnetic_order": "antiferromagnetic"}, "notes_on_the_results": {"notes": ["The remaining notes are on the crystal's structure and ground state.", "Without a U, the gap in r²SCAN of a compound with moments on an open d shell can be several times too narrow."]}, "run_times": {"this_property": ["r²SCAN single point with electric field gradients (7 atoms, 400 k-points, spin-polarised): 63 s on 4 vCPUs (Intel Xeon)."]}}